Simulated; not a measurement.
{"property": "capture of carriers at a defect's level", "host": "zinc-blende GaAs", "formula": "GaAs", "space_group": "F-43m", "defect": "Pt on a site of Ga", "symbol": "Pt_Ga", "level": "(-1/-2)", "series": ["Capture at the levels of Pt_Ga in zinc-blende GaAs", "Capture at the (-1/-2) level of Pt_Ga in zinc-blende GaAs, alone and with a neighbouring defect", "Capture at the (-1/-2) level of defects on a site of Ga in zinc-blende GaAs", "Capture at the (-1/-2) level of Pt on a cation's site, in several hosts"], "method": "Every value is calculated by DFT, and not measured, in our plane-wave PAW DFT code. Each is under its method's name: the screened hybrid HSE06; DD-r²SCAN, which is r²SCAN with a share of 1/ε∞ = 0.086 of unscreened exact exchange; the middle-range hybrid HISS; or plain r²SCAN, whose gap is too narrow. The cell has 216 sites, on r²SCAN's lattice, with one mean-value k-point and smooth cutoffs centred on 330 eV (HSE06 and HISS) and 570 eV (DD-r²SCAN and r²SCAN). The defect's runs and the band edges take large frozen cores for As. Each charge's start came from a search of many sites, shapes and spins in r²SCAN and HSE06. HSE06 relaxed those starts. To find two states that a downhill path joins, one charge's structure is then given the other charge and relaxed. Each method relaxed both states at those spins, and followed each along the line through the minima, with closed shells kept unpolarised. Lower electronic states were searched for at both minima's structures, and not at the other points. The points take a looser SCF tolerance than the default, which moved a test's energy by under 0.2 meV. Where the carrier leaves its orbital on the defect, the difference of the two curves is extended as a straight line. Levels have Kumagai and Oba's correction (Phys. Rev. B 89, 195205), and count from that method's own band edges. The ions beyond the cell are added, as a second vibration that a point charge displaces, to the relaxation energies, Huang–Rhys factors, light, barriers and cross-sections. Cross-sections follow Alkauskas, Yan and Van de Walle (Phys. Rev. B 90, 075202), on each method's anharmonic curves. All take HSE06's electron–phonon coupling with the bands within 26 meV of the edge, uncorrected for the cell's charge, and a point charge's Sommerfeld factor at HSE06's harmonic mean mass. That analysis is by our own code. There is no spin–orbit coupling, dispersion term, vibrational entropy or narrowing of the gap by vibrations.", "lab_check": {"result": "This kind missed most of the marks that were set before it was compared with measurements. Only its levels passed. The figures are HSE06's, mostly for Si, Ge and GaN, and no gate oxide or silicon nitride was checked.", "levels": "Passed in HSE06 and DD-r²SCAN, and missed in the other two. 55 of 57 were found, and missed by 0.13 eV on average (10% of the gap), and by up to 0.67. DD-r²SCAN's missed by 0.13, HISS's by 0.18 and r²SCAN's by 0.28. Differences within a host missed by 0.14 eV, which is 90% of their mean size, though those over 0.2 eV had the right sign in 93% of pairs. The only three in oxides (Ga₂O₃ and ZnO) were all about 0.4 eV too shallow (34 to 71% of their depth). HSE06's gaps of GaN and AlN are 8% too narrow, and the other hybrids' 5 to 16% too wide. Oxides' gaps may be further off.", "relaxation_energies": "Missed. 20 were too large by 0.17 eV on average (53% of the measured mean), as an offset and not a factor, and the other hybrids' were larger still. In GaN about 0.07 eV of that comes from how the measured ones are defined. Changes within a host were good to 28%, and those over 0.1 eV had the right sign in 96% of pairs. Ten phonon energies were 37% too low, largely as they leave out the ions beyond the cell.", "light": "Missed. All 16 energies were too low, by 0.45 eV on average (17%; DD-r²SCAN's missed by 12% and HISS's by 11%) and by up to 1.3 in ZnO, though changes over 0.2 eV within a host all had the right sign. Ten widths in GaN were within 11% on average, but their order was unreliable.", "cross_sections": "Missed badly. 30 of 44 got a value. The 16 that release under three times their relaxation energy were off by a median factor of 10, and by up to 10⁵. The other 14 were off by a median factor of about 6,000, and by up to 10¹⁰ or more, nearly all too low, as were all 7 at attractive centres.", "barriers": "Missed. The cross-sections' own had a value for only 11, which missed by 0.02 eV on average, or as much as their size. Of the 16 classical barriers on the curves, 8 were under 0.1 eV, and the rest were 0.12 to 2.3 eV. So a high barrier or a small cross-section here doesn't show that the real capture is slow."}, "known_error": "A random sample, of 69 levels of 25 defects, was repeated in HSE06 in a cell about twice as large, at one k-point. In gaps over 2 eV the levels moved by 0.3% of the gap on average, the relaxation energies by 1.5% of their mean and the barriers by 5% of theirs. In narrower gaps those were 1.3%, 7% and 27%, the last mostly in a few cases. Cross-sections typically moved under twofold, but at worst by over 10⁵ (in Ge). By the later, fuller set of those repeats, about one in nine distances between the minima, and one in seven Huang–Rhys factors, moved by 10% or more. Searching 26 crossings in all coordinates changed their barriers by about 20% of their mean, and lowered 5 by over 0.1 eV. In a small cell, VASP's HSE06 repeated 172 sums of the two relaxation energies to 0.3% of their mean in the wider gaps, and to 0.5% in the narrower. In one more it ended in another electronic state, and was 55% higher. A barrier that rests on an extended curve is rough. Searching 47 defects again, with three times the random moves, found a state that was over 0.1 eV lower at 5 of their 154 stable charges (3%), all in oxides.", "definitions": "Q is the mass-weighted distance along the straight line from the higher charge's minimum (x = 0) to the lower's (x = 1). A charge's relaxation energy is its energy at the other's structure above its own minimum. Its phonon energy is from the cell's curvature along Q about that minimum, and its Huang–Rhys factor counts the phonons in its relaxation. A barrier on the curves is the least classical energy at which the two states meet, with the carrier at its band's edge. Tunnelling or a crossing off the line can make a real activation energy far lower, and a repulsive centre's field adds to it. Marcus's is (released − λ)²/4λ, for the mean relaxation energy λ, where the two are within twofold. A capture is inverted if it releases more than the final charge's relaxation energy. Light's energies are vertical ones, between the level and that band's edge. They're given where they lie in the gap and both charges keep the carrier on the defect, and don't show that it glows. A width is at half height, for a Gaussian. It takes one vibration along the line for all those in the cell, and so is narrower than they would give wherever soft and stiff ones both take part. A cross-section is for direct capture by many phonons alone, into one final structure, and is the coefficient over √(3kT/m), with the density-of-states mass. It leaves out capture through excited or hydrogen-like states, other vibrations, Auger capture and light, so a real one can be far larger. The carrier is taken to be in its band, though many oxides trap holes by themselves. A host's atom between the sites, with an empty site beside it, has sometimes just swung aside by about 1 Å, with its bonds whole. A small v is a vacancy.", "notes_with_values_in_HSE06_unless_they_name_another_method": ["Some of these results are doubtful; see the notes after them."], "band_gap_eV": {"HSE06": 1.35, "DD-r²SCAN": 1.35, "HISS": 1.72, "r²SCAN": 0.96}, "level_above_valence_band_eV": {"HSE06": 1.17, "DD-r²SCAN": 1.13, "HISS": 1.3, "r²SCAN": 0.95}, "distance_between_the_minima_u½Å": {"HSE06": 5.35, "DD-r²SCAN": 4.99, "HISS": 5.37, "r²SCAN": 4.65}, "longest_move_of_an_atom_Å": {"HSE06": 0.2, "DD-r²SCAN": 0.19, "HISS": 0.21, "r²SCAN": 0.18}, "part_of_each_relaxation_energy_from_ions_beyond_the_cell_eV": 0.01, "states": [{"charge": -1, "net_spin_μB": 0, "structure_in_HSE06": "One Pt lies on a 4-fold site of Ga, with 4 As at 2.41 to 2.43 Å.", "relaxation_energy_eV": {"HSE06": 0.25, "DD-r²SCAN": 0.22, "HISS": 0.29, "r²SCAN": 0.19}, "phonon_energy_meV": {"HSE06": 10, "DD-r²SCAN": 10, "HISS": 11, "r²SCAN": 9}, "Huang_Rhys_factor": {"HSE06": 24.0, "DD-r²SCAN": 21.0, "HISS": 26.0, "r²SCAN": 18.0}}, {"charge": -2, "net_spin_μB": 1, "structure_in_HSE06": "One Pt lies on a 4-fold site of Ga, with 4 As at 2.41 to 2.42 Å.", "relaxation_energy_eV": {"HSE06": 0.18, "DD-r²SCAN": 0.18, "HISS": 0.2, "r²SCAN": 0.16}, "phonon_energy_meV": {"HSE06": 7, "DD-r²SCAN": 8, "HISS": 9, "r²SCAN": 8}, "Huang_Rhys_factor": {"HSE06": 22.0, "DD-r²SCAN": 21.0, "HISS": 23.0, "r²SCAN": 19.0}}], "electron_capture": {"reaction": "Pt_Ga(-1) + e⁻ → Pt_Ga(-2)", "centre": "repulsive", "energy_released_eV": {"HSE06": 0.18, "DD-r²SCAN": 0.22, "HISS": 0.42, "r²SCAN": 0.01}, "barrier_on_the_curves_eV": {"HSE06": 0.0, "DD-r²SCAN": 0.0, "HISS": 0.09, "r²SCAN": 0.04}, "Marcus's_barrier_eV": {"HSE06": 0.0, "DD-r²SCAN": 0.0, "HISS": 0.03, "r²SCAN": 0.04}, "emitted_light_eV": {"HISS": 0.21}, "its_width_at_0_K_eV": {"HISS": 0.1}, "absorbed_light_that_frees_the_carrier_eV": {"HSE06": 0.42, "DD-r²SCAN": 0.43, "HISS": 0.7, "r²SCAN": 0.19}, "doubts_on_the_cross_section": "The coupling was taken at a minimum beyond the stretch over which the curves follow one orbital, so it may be another orbital's.", "direct_multiphonon_cross_section_at_300_K_cm²": {"HSE06": 1.9e-17, "DD-r²SCAN": 1.7e-17, "HISS": 1.7e-18, "r²SCAN": 1.1e-18}, "its_range_among_the_hybrids_in_decades": 1.0, "in_HSE06": {"coupling_eV_per_u½Å": 0.0008, "coupling_taken_at": "Pt_Ga(-2)", "Sommerfeld_factor_at_300_K": 0.24, "coefficient_at_300_K_cm³_per_s": 9e-10, "cross_section_cm²": {"150 K": 2.1e-17, "450 K": 1.6e-17}, "its_activation_energy_near_300_K_eV": -0.01}}, "hole_capture": {"reaction": "Pt_Ga(-2) + h⁺ → Pt_Ga(-1)", "centre": "attractive", "energy_released_eV": {"HSE06": 1.17, "DD-r²SCAN": 1.13, "HISS": 1.3, "r²SCAN": 0.95}, "barrier_on_the_curves_eV": {"HSE06": "not found, as the level stops moving", "DD-r²SCAN": "not found, as the level stops moving", "HISS": "not found, as the level stops moving", "r²SCAN": "not found, as the level stops moving"}, "Marcus's_barrier_eV": {"HSE06": 1.08, "DD-r²SCAN": 1.1, "HISS": 1.13, "r²SCAN": 0.88}, "emitted_light_eV": {"HSE06": 0.93, "DD-r²SCAN": 0.91, "HISS": 1.01, "r²SCAN": 0.76}, "its_width_at_0_K_eV": {"r²SCAN": 0.08}, "absorbed_light_that_frees_the_carrier_eV": {"DD-r²SCAN": 1.31, "HISS": 1.51}, "no_cross_section": "The curves give none."}, "agreement_between_methods": {"the_level_lies": {"in the gap's upper half": "HSE06, DD-r²SCAN, HISS and r²SCAN"}, "the_electron's_capture_is": {"not inverted": "HSE06 and r²SCAN", "inverted": "DD-r²SCAN and HISS"}, "the_hole's_capture_is": {"inverted": "HSE06, DD-r²SCAN, HISS and r²SCAN"}, "range_of_λ_among_the_hybrids_as_percent_of_its_mean": 22}, "atoms_in_HSE06": {"orbital_that_takes_the_carrier": "By Löwdin's projections at x = 0.5 and one k-point, which can make like atoms differ, it has 28% on Pt1 (mostly d), 16% on As1 (mostly p), 8% on As2 (mostly p) and 8% on As3 (mostly p), and 8% on the half of the atoms that is furthest from the defect.", "bonds_and_near_distances_that_change_most_Å_from_-1_to_-2": ["As2–Ga2 2.454 → 2.407", "Ga3–As3 2.454 → 2.407", "Ga4–As4 2.451 → 2.405", "Ga5–As4 2.451 → 2.405", "Ga6–As5 2.435 → 2.472", "Ga1–As3 2.467 → 2.432"], "columns": "atom | place at x = 0, in Å from the defect's middle | move to x = 1, in Å | moments at x = 0 and 1, in μB | Bader charges likewise", "nearest_atoms": ["Pt1 | 0.00 0.00 0.00 | -0.06 -0.06 -0.06 | 0.00 0.42 | -0.44 -0.50", "As1 | 1.47 1.23 1.47 | -0.12 0.10 -0.12 | 0.00 0.15 | -0.49 -0.47", "As2 | 1.49 -1.23 -1.45 | -0.01 -0.13 0.06 | 0.00 0.04 | -0.53 -0.56", "As3 | -1.45 -1.23 1.49 | 0.06 -0.13 -0.01 | 0.00 0.04 | -0.53 -0.56", "As4 | -1.46 1.27 -1.46 | 0.07 0.18 0.07 | 0.00 0.02 | -0.55 -0.57", "Ga1 | -2.79 -2.71 0.04 | 0.01 -0.06 0.03 | 0.00 0.03 | 0.80 0.79", "Ga2 | 2.82 -2.73 -0.03 | 0.03 -0.09 -0.01 | 0.00 0.00 | 0.80 0.79", "Ga3 | -0.03 -2.73 2.82 | -0.01 -0.09 0.03 | 0.00 0.00 | 0.80 0.79", "Ga4 | -2.81 2.75 -0.04 | -0.02 0.09 -0.01 | 0.00 0.00 | 0.80 0.80", "Ga5 | -0.04 2.75 -2.81 | -0.01 0.09 -0.02 | 0.00 0.00 | 0.80 0.79", "Ga6 | 2.92 -0.01 2.92 | -0.12 0.04 -0.12 | 0.00 0.01 | 0.80 0.79", "As5 | 4.31 1.44 4.31 | -0.06 -0.02 -0.06 | 0.00 0.01 | -0.82 -0.82"]}, "curves_in_HSE06": {"columns": "x | Q in u½Å | the cell's energy in eV above its own minimum, of Pt_Ga(-1) | of Pt_Ga(-2). Brackets mark a point that the curve leaves out, as one charge's electrons are changing their state there or before it, and a dash one that wasn't obtained.", "points": ["-2.58 | -13.82 | 2.597 | (3.408)", "-1.92 | -10.27 | 1.405 | 2.143", "-1.29 | -6.91 | 0.615 | 1.216", "-0.68 | -3.66 | 0.164 | 0.578", "0.00 | 0.00 | 0.000 | 0.163", "0.25 | 1.34 | 0.019 | 0.084", "0.50 | 2.67 | 0.072 | 0.036", "0.75 | 4.01 | 0.148 | 0.010", "1.00 | 5.35 | (0.232) | 0.000", "1.99 | 10.62 | (0.525) | 0.264", "2.45 | 13.09 | – | 0.613", "3.12 | 16.70 | – | 1.397", "3.85 | 20.61 | – | 2.585"]}, "host_crystal": {"primitive_cell_Å": ["2.8340 -2.8341 0.0000", "-2.8340 0.0000 -2.8340", "2.8340 2.8341 0.0000"], "supercell_matrix": [[3, 6, 3], [3, 0, 3], [3, 0, -3]], "nearest_image_Å": 17, "means_over_directions_in_r²SCAN": {"optical_permittivity": 11.67, "static_permittivity": 13.6, "mean_longitudinal_optical_phonon_meV": 36}, "masses_of_one_band_and_valley_in_HSE06": {"electron": {"density_of_states": 0.061, "harmonic_mean": 0.061}, "hole": {"density_of_states": 0.58, "harmonic_mean": 0.13}}}, "notes_on_the_results": {"notes_with_values_in_HSE06_unless_they_name_another_method": ["In the search for starts Pt_Ga(-1) had another spin within 0.1 eV, so its spin is undecided.", "At the other charge's structure Pt_Ga(-1) has a lower electronic state than the one whose values are given: by 0.12 eV in HSE06 (net spin 2 μB), 0.16 eV in DD-r²SCAN (net spin 2 μB), 0.21 eV in HISS (net spin 2 μB) and 0.12 eV in r²SCAN (net spin 2 μB).", "In HSE06, DD-r²SCAN, HISS and r²SCAN the level stops moving along the line before it reaches the valence band. An excited state, which an extended curve may follow, or other motions could still take it there, so this doesn't show that holes are captured slowly.", "In HSE06 and DD-r²SCAN the curves leave out one or more points at or between the minima, from where the energy or slope breaks from their trend, so barriers beyond that are less sure.", "In HISS the carrier changes its orbital on the defect between the minima. The curves keep to one orbital, so barriers beyond that change are less sure.", "In this host bonds that should be equal can come out slightly unequal. "]}, "run_times": ["HSE06 relaxation and search for lower electronic states in our DFT code, 3 runs (216 atoms): 38 to 53 s each on one H200.", "HSE06 in our DFT code: both charges' relaxations, the points of both curves, and the searches for lower electronic states (216 atoms): 373 s on one H200.", "HSE06 relaxation of the perfect supercell, and band edges in the primitive cell, in our DFT code (216 atoms): 11 s on one H200.", "HSE06 electron–phonon couplings with the band edges in our DFT code (216 atoms): 221 s on one H200.", "DD-r²SCAN in our DFT code: both charges' relaxations, the points of both curves, and the searches for lower electronic states (216 atoms): 1,049 s on one H200.", "DD-r²SCAN relaxation of the perfect supercell, and band edges in the primitive cell, in our DFT code (216 atoms): 19 s on one H200.", "HISS in our DFT code: both charges' relaxations, the points of both curves, and the searches for lower electronic states (216 atoms): 461 s on one H200.", "HISS relaxation of the perfect supercell, and band edges in the primitive cell, in our DFT code (216 atoms): 22 s on one H200.", "r²SCAN in our DFT code: both charges' relaxations, the points of both curves, and the searches for lower electronic states (216 atoms): 3,505 s on 32 vCPUs (AMD EPYC).", "r²SCAN relaxation of the perfect supercell, and band edges in the primitive cell, in our DFT code (216 atoms): 72 s on 32 vCPUs (AMD EPYC)."]}